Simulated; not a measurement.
{"material": "amorphous Ti₃₇Ta₃₃Nb₃₀ oxide", "nominal_atomic_percent": {"Nb": 9.05, "O": 69.83, "Ta": 9.95, "Ti": 11.16}, "how_its_cells_were_made": "The learned potential PET-MAD-S 1.6 cooled 6 melts of about 98 atoms (starting temperature 3700 to 4400 K) at 80 to 98 K/ps, with its pressure corrected to DFT's, to 45% of their starting temperature, and then to 300 K in a few ps. VASP, in r²SCAN+rVV10 without spin, then relaxed each glass's atoms and volume at 0 K. Springs kept the hot anions from pairing. So fast a quench leaves more disorder than a real glass has, and the composition may really crystallise or unmix.", "cell": "Number 2 of 6. One cell's values scatter about the glass's.", "atoms_in_the_cell": {"Nb": 9, "O": 72, "Ta": 11, "Ti": 11}, "structure": {"method": "A learned potential's quench, last relaxed in r²SCAN+rVV10 by our DFT code.", "cubic_cell_side_angstrom": 11.081, "positions_angstrom": {"Nb": [[4.36, 6.54, 3.75], [4.0, 4.39, 7.93], [3.77, 0.76, 6.04], [9.58, 6.59, 4.89], [10.78, 0.03, 9.82], [0.94, 5.31, 3.12], [5.57, 8.7, 5.72], [8.17, 9.92, 3.47], [0.27, 10.8, 2.12]], "O": [[1.42, 8.88, 6.52], [0.72, 9.34, 0.92], [5.14, 1.8, 6.39], [1.3, 3.34, 2.33], [4.77, 1.15, 2.09], [5.46, 5.09, 3.58], [9.29, 10.68, 4.88], [6.62, 3.46, 5.31], [8.44, 3.62, 7.92], [7.4, 9.17, 5.41], [3.92, 11.05, 7.97], [9.44, 1.5, 9.31], [6.73, 1.61, 8.64], [7.09, 7.98, 0.92], [7.85, 0.9, 3.35], [11.07, 0.69, 0.43], [1.01, 6.4, 7.68], [4.46, 10.21, 5.33], [9.23, 10.12, 9.97], [0.02, 1.67, 5.39], [3.57, 10.95, 10.33], [5.5, 8.95, 7.55], [5.76, 4.22, 7.58], [7.81, 5.94, 4.87], [4.83, 8.2, 10.67], [0.85, 3.94, 4.64], [2.54, 1.96, 0.03], [0.9, 7.37, 2.68], [4.47, 6.94, 1.76], [6.58, 10.21, 2.31], [9.58, 5.46, 9.32], [5.49, 8.24, 3.53], [0.19, 3.49, 7.42], [0.9, 9.9, 3.73], [6.23, 10.23, 9.95], [3.94, 9.84, 1.52], [10.04, 5.72, 3.3], [9.51, 10.11, 2.24], [3.0, 7.92, 4.41], [0.25, 7.6, 9.67], [7.64, 5.34, 1.99], [10.69, 1.32, 3.09], [2.75, 4.62, 6.55], [3.91, 5.9, 9.0], [8.97, 3.36, 4.07], [0.76, 6.37, 4.96], [9.44, 8.22, 7.66], [7.86, 10.5, 7.77], [2.79, 5.52, 3.36], [2.75, 1.6, 4.64], [8.46, 7.96, 3.3], [9.8, 7.16, 0.69], [5.87, 2.49, 0.25], [1.97, 0.7, 2.31], [10.21, 8.34, 5.21], [9.99, 5.7, 6.53], [5.74, 5.36, 10.98], [8.31, 1.66, 6.11], [2.16, 1.32, 7.09], [3.53, 2.85, 8.84], [0.22, 3.6, 10.31], [7.69, 0.77, 0.41], [1.13, 10.0, 9.19], [0.76, 5.42, 1.16], [5.06, 6.9, 5.61], [8.39, 3.64, 10.78], [2.37, 7.19, 0.03], [3.11, 4.68, 0.18], [6.9, 3.05, 2.39], [0.93, 1.46, 9.09], [3.2, 8.38, 8.7], [10.49, 11.0, 7.4]], "Ta": [[1.23, 8.34, 4.72], [0.61, 7.45, 0.71], [6.81, 3.99, 0.62], [5.42, 8.71, 1.61], [7.06, 2.71, 7.1], [7.73, 0.31, 9.63], [7.3, 4.35, 3.9], [4.05, 6.35, 10.88], [1.61, 3.6, 0.44], [4.6, 9.63, 9.2], [9.16, 9.83, 6.7]], "Ti": [[2.77, 1.18, 9.12], [9.22, 1.63, 4.48], [10.3, 6.69, 8.32], [1.49, 8.4, 8.34], [0.87, 4.94, 6.44], [3.41, 0.52, 1.17], [8.36, 7.02, 1.72], [9.58, 3.61, 9.41], [0.36, 1.64, 7.2], [1.16, 2.16, 3.91], [6.61, 1.23, 1.8]]}}, "density": {"method": "The volume that VASP's r²SCAN+rVV10 gave after the learned potential's quench.", "known_error": "It was 4% from the measured density (root mean square) in 45 oxide glasses and dense films.", "g_per_cm3": 5.5}, "thermal_conductivity": {"method": "Calculated by the harmonic theory of Allen and Feldman, in r²SCAN+rVV10 without spin, by our plane-wave PAW DFT code. That relaxed the cell's atoms again at its volume, to 0.003 eV/Å, and found its force constants by perturbation theory, at 500 eV and Γ. They were interpolated to 4×4×4 wavevectors, with the long-ranged forces of the Born charges. A mode's diffusivity sums its couplings to the others by the heat flux, and we gave that sum's delta function a Gaussian's standard deviation of 1.1 meV, which is four spacings of the lower half of the modes. The modes have Bose–Einstein statistics, and the structure is frozen at every temperature. Anharmonicity, the long free paths of sound waves, any electrons' heat and a film's interfaces are left out.", "known_error": "It usually reads low, and it failed its check on films. For about 55 bulk oxide glasses at room temperature, it gave a median 0.8 of the measured value, and 0.65 to 1.1 for eight in ten. About a quarter of those were measured as diffusivities, which we multiplied by our own heat capacities. For 19 oxide and nitride films the median was 0.8 too, but that range was 0.5 to 1.6, and it predicted the changes between one laboratory's films no better than assuming none. In–Zn and In–Ga–Zn oxides read 0.45 to 0.75, and no oxide of Hf or Zr could be checked. Other temperatures are nearly unchecked, and the cold values can be much lower still, as Si₃N₄'s was at 100 K.", "at_300_k_w_per_m_k": 0.843, "along_x_y_and_z_at_300_k_w_per_m_k": [0.858, 0.853, 0.817], "by_temperature_w_per_m_k": {"100 K": 0.416, "150 K": 0.578, "200 K": 0.695, "250 K": 0.78, "300 K": 0.843, "400 K": 0.924, "500 K": 0.971, "600 K": 1.0}}, "dielectric_response": {"method": "Perturbation theory in r²SCAN+rVV10 by our DFT code, on a shifted 2×2×2 mesh, with the ions' part from the harmonic modes at Γ. One soft mode can dominate that part in a cell.", "known_error": "These weren't themselves checked against measurements. In 356 oxide cells both constants were a median 2% above those of a method in VASP, whose static constant erred by about 25% against measured oxides. That one was 1.6 to 1.8 times too high for five of nine films with much La or Zr, and only 0.4 to 0.6 of the four highest measured constants, those of Nb₂O₅, SrTa₂O₆, LaLuO₃ and a bismuth borate.", "electronic_dielectric_constant": 4.87, "static_dielectric_constant": 25.5, "mean_born_charges_e": {"Nb": 6.18, "O": -2.64, "Ta": 6.89, "Ti": 5.35}}, "run_times": ["r²SCAN+rVV10 relaxation, perturbation theory with a field and Allen–Feldman sums in our DFT code (103 atoms): 669 s on 16 vCPUs (AMD EPYC)."]}